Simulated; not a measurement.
{"formula": "Li5TlO4", "space_group": "P4_2/nmc", "property": "orbital make-up of the electronic states", "method": {"name": "r²SCAN, with Löwdin's projections of the states", "program": "our DFT code", "known_error": "In our tests on 61 crystals, our DFT code and VASP agreed within 0.05 eV on a centre and 1 point on a share nine times in ten, but another choice of orbitals often changes a share by 10 to 60% of itself, and typically moves a centre by 0.1 eV, or by 0.3 for an early metal's d and 0.7 for a metal's p."}, "notes": ["Our DFT code projects the states on free atoms' orbitals, made orthogonal by Löwdin's method, and our own script averages over energy, so counts and shares are approximate.", "A shell's centre is the mean energy of the middle 80% of its filled states, over all its element's atoms, and its marks are the means around their 10% and 90% points. Its count includes its share of the bonds, so a formally empty shell has one too.", "What a shell has below the lowest energy that is counted, as in the 2s bands of N, O and F, is left out, so its count can be short.", "Energies are from the valence-band top, and states are counted down to −12 eV, or −17 for Tl 6s. A shell may have gaps between its marks, so its centre is a mean and needn't be a level. Weight in a distant band can pull a mark far out, and the centre too.", "The shares of the highest filled and the lowest empty state are means over any states that are degenerate with them. Those within 0.3 eV can differ, since a flatter band nearby can outweigh that state.", "These states are calculated without spin–orbit coupling, which would split Tl 6p.", "The remaining notes are on the crystal's structure and ground state.", "The gap in r²SCAN is typically 20 to 30% too narrow, by our tests."], "caution": "Some of these results are doubtful; see the notes after them.", "values": {"filled_shells": {"Tl 6s": {"electrons_per_atom": 0.9, "centre_eV": -4.97, "lower_mark_eV": -11.4, "upper_mark_eV": -4.5}, "Tl 6p": {"electrons_per_atom": 0.9, "centre_eV": -2.19, "lower_mark_eV": -3.3, "upper_mark_eV": -1.1}, "O 2p": {"electrons_per_atom": 5.3, "centre_eV": -1.22, "lower_mark_eV": -3.1, "upper_mark_eV": -0.3}}, "shares_within_0.3_eV_of_the_valence_band_top_percent": {"O 2p": 96, "Tl 6p": 1, "the rest": 4}, "shares_within_0.3_eV_of_the_conduction_band_bottom_percent": {"O 2p": 37, "Tl 6s": 20, "Tl 6p": 2, "the rest": 41}, "shares_of_the_highest_filled_state_percent": {"O 2p": 96, "the rest": 3}, "shares_of_the_lowest_empty_state_percent": {"O 2p": 33, "Tl 6s": 19, "Tl 6p": 1, "the rest": 47}}, "structure": {"origin_choice": 2, "cell": {"a": 13.197, "c": 4.707}, "sites": [["Li", "2a", 0.75, 0.25, 0.75], ["Li", "2b", 0.75, 0.25, 0.25], ["Li", "4d", 0.25, 0.25, 0.1543], ["Li", "8f", -0.0113, 0.0113, 0.25], ["Li", "8f", 0.1204, 0.8796, 0.25], ["Li", "16h", 0.11, 0.1413, 0.6849], ["Tl", "8g", 0.25, 0.5231, 0.7113], ["O", "8g", 0.25, 0.1338, 0.9117], ["O", "8g", 0.25, 0.6359, 0.0238], ["O", "16h", 0.0101, 0.1143, 0.9699]], "relaxed_in": "r²SCAN", "starting_structure": "a measured one from the Crystallography Open Database"}, "ground_state": {"method": "r²SCAN", "program": "our DFT code", "energy_above_hull_meV_per_atom": 0, "magnetic_order": "none"}, "notes_on_the_results": {"notes": ["The rest of the states lies in shells that aren't named, such as most elements' outer s, or in no orbital, as between the atoms. At the conduction-band bottom it is so large that the named shells are a poor description. Most metals' empty p shells aren't projected on, so their neighbours' counts and shares take in part of that weight."]}, "run_times": {"this_property": ["Our DFT code, r²SCAN single point with density of states (80 atoms, 54 k-points, 300-point k-mesh for the density of states): 1.9 min on 16 vCPUs (AMD EPYC)."]}}